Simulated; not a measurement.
{"formula": "La4Si2O7S3", "space_group": "I4_1/amd", "property": "point defect", "of": {"defect": "S on O's site", "site": ["O", "8e", 0, 0.25, 0.1435]}, "method": {"name": "r²SCAN supercell at one k-point, searched from several starting structures in PBEsol, corrected for its size, and set against HSE06's band edges", "program": "VASP 6.6.1, with our DFT code for the band edges and the permittivity, and pydefect 0.10.1 for the correction"}, "notes": ["O₂ is taken as no richer than at 1000 K and 1 bar, and all else is at 0 K.", "The remaining notes are on the crystal's structure and ground state.", "The gap in r²SCAN is typically 20 to 30% too narrow, by our tests."], "caution": "Some of these results are doubtful; see the notes after them.", "values": {"host_band_gap_eV": 3.74, "stable_charges": [0, -2], "transition_levels": [{"charges": "0/-2", "above_valence_band_eV": 3.63, "below_conduction_band_eV": 0.11}], "formation_energy_with_fermi_level_at_valence_band_top_eV": {"0": 1.31, "-1": 5.38, "-2": 8.57}, "formation_energy_with_fermi_level_in_mid_gap_eV": 1.31, "growth_for_these_energies": {"favours_the_defect": "most", "chemical_potentials_from_elements_at_0_K_eV": {"S": -0.32, "O": -3.07}, "in_equilibrium_with": ["solid SiO₂ from the Materials Project", "solid La₂S₃ from the Materials Project"]}, "opposite_growth": {"chemical_potentials_from_elements_at_0_K_eV": {"S": -0.26, "O": -2.33}, "in_equilibrium_with": ["solid La₂Si₂O₇ from the Materials Project", "solid La₂O₂S from the Materials Project"], "adds_to_formation_energy_eV": 0.68}}, "structure": {"origin_choice": 2, "cell": {"a": 12.159, "c": 14.443}, "sites": [["La", "16g", 0.1709, 0.4209, 0.875], ["La", "16h", 0, 0.0124, 0.3424], ["Si", "16h", 0, 0.1266, 0.0977], ["O", "8e", 0, 0.25, 0.1435], ["O", "16h", 0, 0.0264, 0.1742], ["O", "32i", 0.1164, 0.11, 0.044], ["S", "4a", 0, 0.75, 0.125], ["S", "4b", 0, 0.25, 0.375], ["S", "16f", 0.3506, 0, 0]], "relaxed_in": "r²SCAN", "starting_structure": "a measured one from the Crystallography Open Database"}, "ground_state": {"method": "r²SCAN", "program": "our DFT code", "energy_above_hull_meV_per_atom": 0, "magnetic_order": "none"}, "notes_on_the_results": {"notes": ["Charges from +2 to −2 were calculated, in a supercell of 64 atoms whose images lie 11.2 Å apart. There, at one mean-value k-point, away from Γ, VASP relaxed 18 defect structures with PBEsol, and then, with r²SCAN, the best at each charge that the defect held. A relaxation stops, often at its first step in the second functional, once it is predicted to gain under 4 meV more in the first or 8 meV in the second, and that gain is counted. One that runs out of steps may have up to 50 meV left. The size correction (after Kumagai and Oba) uses a static permittivity of 17.3 to 18.4 by axis. Of three sites it is on the one that is lowest at a charge of 0, by 0.18 and 0.54 eV in PBEsol. Its other charges were started only there, and on another site its levels may differ.", "Aligned by the mean electrostatic potential, HSE06's valence-band top lies 0.42 eV below r²SCAN's, and its conduction-band bottom 0.32 eV above r²SCAN's, whose gap is 3.01 eV with the supercell's settings. Unless it is said below, a deep level stays put while those edges move, so its depth changes by that edge's shift.", "The level (0/−2) takes more than one electron at once (negative U), and there the charge −1 lies 0.45 eV higher.", "At a charge of 0, it has 2 Si at 2.09 Å, where O had 2 Si at 1.64 Å, and lies 0.6 Å off the site. At a charge of −2, it has 2 Si at 2.05 to 2.30 Å, where O had 2 Si at 1.64 Å, and lies 0.3 Å off the site, and one Si atom has moved 0.8 Å away from the defect's site. At a charge of +1 the defect has the localised hole. 76% of its orbital is on one S. The S's 4 bonds to La, of 2.93 Å, lengthen by 0.09 Å.", "At a charge of +2 it or the atoms near it can rearrange, but the best such structure that was found misses being stable by 0.16 eV where it comes nearest: it has 1 S at 2.06 Å and 2 Si at 2.20 Å, where O had 2 Si at 1.64 Å, and lies 0.8 Å off the site.", "The following capture's numbers are only for information, and aren't settled, since the energy of one of its two charges isn't. At a charge of +1 the defect can capture an electron from the conduction-band bottom, which frees 2.92 eV. The atoms then move, by 2.5 amu^½ Å in mass-weighted distance, and give 0.78 eV to phonons, so the emission peaks at 2.14 eV. Of that relaxation, 0.29 eV is the correction for the cell's size, mostly for the ions' polarisation beyond it. The motion and its forces are only those within the cell. By the forces that set off that motion, the phonons' mean energy is 47 meV, and so the Huang–Rhys factor is 16. That makes the band 0.45 eV wide at half its height in the cold, and 0.53 eV at 300 K. The two states' parabolas cross 1.5 eV up, which is the classical barrier to capture without light. Any error in HSE06's gap passes into these energies.", "Much of the conduction-band bottom lies on La, whose 4f levels r²SCAN misplaces, so the defect's levels are less sure than usual. That near the conduction-band bottom, and at so high a charge, (0/−2) may not lie in the gap at all, given the error of the correction for the cell's size.", "A hole traps itself beside it by 0.82 eV, and in the perfect crystal by 0.75 eV, so the defect hardly binds it, and the energy and levels at a charge of +1 aren't counted.", "These numbers aren't settled, and are only for information. With the Fermi level at the valence-band top, the formation energy came out at 0.64 eV at a charge of +2 and 0.48 eV at +1. A localised carrier's energy is from an orbital of the distorted cell without it, and moves with its band edge from r²SCAN to HSE06. Counted from the valence-band top, the runs put the level (+1/0) at 0.82 eV.", "The level (0/−2) lies inside r²SCAN's own conduction band, and would leave the gap if it moved with that edge to HSE06's. An electron that might trap itself beside it wasn't sought. Only the nearest neighbours are listed, so longer bonds may be left out. HSE06 often makes so wide a gap too narrow, by a few tenths of an eV or, in the widest, by over 2 eV, so levels may lie further from one edge or both than is given, and one just inside the true gap may be missed. The edges' error also passes into the formation energies of charged states, and of those with a shallow or localised carrier."], "on_the_method": {"known_error": "This sort of defect wasn't checked systematically, but donors' levels deeper than 0.1 eV were 0.4 eV from measured ones on average, and anion vacancies' 0.6 eV; formation energies were 0.5 eV off for Schottky and Frenkel pairs, nearly all in halides, and a like calculation of neutral oxygen vacancies was 0.8 eV off."}}, "run_times": {"this_property": ["Our DFT code, r²SCAN single point (64 atoms, 2×2×2 k-mesh): 18 s on 4 vCPUs (AMD EPYC 9R45).", "Our DFT code, HSE06 single point with band energies (64 atoms, 2×2×2 k-mesh, bands at 1 k-point): 7.5 min on 32 vCPUs (Intel Xeon).", "Our DFT code, r²SCAN single point with band energies (64 atoms, 16 k-points, bands at 4 k-points): 15 s on 16 vCPUs (Intel Xeon).", "Our DFT code, r²SCAN DFPT Γ-point phonons, permittivity and Born charges with their ground state (64 atoms, 16 k-points, further k-points of its own for the field's response): 5.3 min on 16 vCPUs (AMD EPYC).", "pydefect, finite-size charge corrections, 23 runs: 2 to 4 s each on 4 vCPUs, summing to 53 s.", "Its runs, timed or not, include those on the perfect crystal, and any on an element, but not those behind its hull of competing phases."]}}